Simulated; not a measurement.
{"formula": "Sr3(PO4)2", "space_group": "R-3m", "property": "relaxed structure and ground state", "method": {"name": "r²SCANh", "program": "dft", "in_general": "The crystal is relaxed with density functional theory in a plane-wave PAW code, using r²SCANh, a hybrid of r²SCAN with a tenth of exact exchange, with spin. DFT starts from a learned potential's guess (PET-MAD or PET-OMat) where that lies near the starting structure, and from the starting structure too where the guess goes far. A few collinear magnetic orders are tried wherever a moment survives, and the relaxation keeps the starting symmetry unless such an order lowers it. All this is at 0 K, for perfectly ordered crystals, without zero-point energy, spin–orbit coupling, a Hubbard U or long-range dispersion forces. Here r²SCAN relaxes each crystal first and searches its magnetic orders. r²SCANh then relaxes it again on a coarser k-mesh, and its energy is corrected to the usual mesh by the change that r²SCAN shows between the two. That leaves an error of about 2 meV per atom in an insulator, and up to 20 in a metal. Where both functionals give a crystal no moments and a gap of over 0.15 eV, and r²SCAN shows that the coarser mesh displaces its structure, that is corrected in the same way."}, "structure": {"cell": {"a": 5.381, "c": 19.775}, "sites": [["Sr", "3a", 0, 0, 0], ["Sr", "6c", 0, 0, 0.2065], ["P", "6c", 0, 0, 0.4067], ["O", "6c", 0, 0, 0.3295], ["O", "18h", 0.1558, 0.8442, 0.5669]], "relaxed_in": "r²SCANh", "starting_structure": "a measured one from the Crystallography Open Database", "before_relaxation": {"space_group": "R-3m", "cell": {"a": 5.388, "c": 19.786}, "sites": [["Sr", "3a", 0, 0, 0], ["Sr", "6c", 0, 0, 0.2067], ["P", "6c", 0, 0, 0.4065], ["O", "6c", 0, 0, 0.3284], ["O", "18h", 0.1562, 0.8438, 0.5669]]}}, "values": {"volume_Å3_per_atom": 12.71, "density_g_per_cm3": 4.55, "formation_energy_eV_per_atom": -3.184, "band_gap_eV": 7.38, "least_direct_gap_eV": 7.56, "magnetic_order": "none"}, "measured": ["Measured at 300 K: a = 5.388 Å and c = 19.786 Å (Ji et al., The Journal of Physical Chemistry C, 2015; COD 1529463). The relaxed volume is 0.3% smaller. In the measured cell, the relaxed fractional coordinates put every atom within 0.03 Å of its measured place."], "notes_on_the_results": {"notes": ["Relaxed Sr₃(PO₄)₂: space group R-3m, 13 atoms in the primitive cell, 12.71 Å³ per atom, 4.55 g/cm³", "Neighbours: Sr1 has 12 O (6 at 2.58 and 6 at 3.11 Å). Sr2 has 10 O (1 at 2.43, 3 at 2.68 and 6 at 2.74 Å). P has 4 O (1 at 1.53 and 3 at 1.54 Å). O1 has 1 P at 1.53 Å and 4 Sr (1 at 2.43 and 3 at 3.11 Å). O2 has 1 P at 1.54 Å and 4 Sr (1 at 2.58, 1 at 2.68 and 2 at 2.74 Å). The shortest Sr–P distance is 3.28 Å and Sr–Sr 3.48 Å.", "Formation energy: −3.184 eV per atom, from fcc Sr (space group Fm-3m, ferromagnetic in the lowest state that our search found in r²SCANh, unlike the real metal; the moments lower it by about 15 meV per atom), black P (space group Cmce; measured enthalpies usually start from red P or else from white P, which lies higher) and O₂ molecules.", "Magnetism: no moments.", "r²SCAN had relaxed the crystal to 12.79 Å³ per atom.", "Band gap (r²SCANh): 7.38 eV, indirect, from the zone-boundary point k = (0, 0, 1.5) to Γ. The least direct gap is 7.56 eV, at a point near k = (0.1, 0.01, 1.46). On this structure r²SCAN's gap is 6.50 eV, and its least direct gap is 6.63 eV. Here k is in the reciprocal axes of the conventional cell."]}, "run_times": {"this_calculation": ["r²SCAN single point, 4 runs (13 atoms): from 4 s (25 k-points) to 10 s (108 k-points, spin-polarised) on 4 vCPUs (AMD EPYC), summing to 29 s.", "r²SCAN relaxation (13 atoms, 108 k-points, 5 steps): 10 s on 4 vCPUs (AMD EPYC).", "r²SCANh relaxation (13 atoms, 25 k-points, 5 steps): 19 s on 16 vCPUs (Intel Xeon).", "r²SCAN single point with band energies, 4 runs (13 atoms, 108 k-points): from 4 s (bands at 19 k-points) to 9 s (bands at 51 k-points) on 4 vCPUs (AMD EPYC), summing to 25 s.", "r²SCANh single point with band energies (13 atoms, 36 k-points, bands at 3 k-points): 9 s on 16 vCPUs (AMD EPYC).", "Together these used 12 vCPU-minutes."]}}